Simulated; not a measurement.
{"property": "adsorption energy beyond DFT", "adsorbate": "AlMe2Cl", "adsorbate_name": "chlorodimethylaluminium", "adsorbate_formula": "C2H6AlCl", "surface": "graphite(0001)", "series": ["Adsorption of AlMe2Cl on layered materials, changing the material"], "definition": "The energy of the slab with one adsorbate, less those of the relaxed clean slab and the free adsorbate, so that a negative one means binding. It has no zero-point, thermal or spin–orbit term.", "slab": "The slab was cut from the bulk crystal, with 3 sheets. The lowest 2 are held. Its cell has 150 C, and one adsorbate on one side, which is 0.77 per nm².", "structures": "A value beyond DFT is from single points on r²SCAN+rVV10's lattice and structures, and not at its own minimum. The structure with the adsorbate is the lowest found in which it stays whole, from poses that learned potentials proposed. No atom of it is within bonding distance of the surface, and it has no ordinary hydrogen bond.", "methods": {"RPA": "Exact exchange and the RPA's correlation on PBEsol's orbitals, with PAW, cutoffs of 570 eV for the orbitals and 200 eV for the response, and the DFT code's own corrections for that cutoff and for the mesh. It takes the whole slab, without spin, in a cell 24 Å high, with a shifted 2×2 mesh, and the free adsorbate in a box. The slab has Fermi–Dirac smearing of 0.1 eV.", "the functionals": "Plane-wave PAW DFT, with a dipole correction and Gaussian smearing of 0.2 eV, extrapolated to none. r²SCAN+rVV10 relaxed the slabs at a cutoff of 570 eV with a shifted 3×3 mesh. rev-vdW-DF2 and RPBE-D3 are self-consistent single points on those structures, at 510 eV. D3 is the dftd3 library's, with zero damping for RPBE. The free adsorbate is in a box, at Γ with 0.01 eV of smearing, relaxed from a conformer that the learned potential OrbMol chose. The DFT code's cutoffs are the middle of a smooth edge, and its single points have its search for lower electronic states. The slab's runs have no spin."}, "known_errors": {"beyond DFT": "This sort of face and adsorbate is unchecked against measurements. Against 7 measured energies of small molecules on graphite, RPA erred by 0.07 eV (24%) on average, nearly all by binding too weakly, which met our marks; r²SCAN+rVV10 erred by 0.01 eV (4%) in the same cases. In tests of convergence alone, a finer mesh or a higher response cutoff moved the RPA by 0.01 eV (1%) on average.", "the functionals": "Against 9 measured energies of hydrocarbons, N₂ and CO on graphite or graphene, r²SCAN+rVV10 passed our check. It missed them by 0.01 eV on average (3% of their mean), and changes between like cases by 0.02 eV (7%). The other methods' errors in the energies were 6% in rev-vdW-DF2 and 6% in RPBE-D3. None of those adsorbates had Al or Cl, so this case counts as unchecked. In 76 adsorptions of molecules on silicon and, less often, its oxide and nitride, mostly weak ones, the mean differences from our values corrected to CCSD(T) were 8% (0.05 eV) for r²SCAN+rVV10, 10% for rev-vdW-DF2, 12% for ωB97M-V, 15% for RPBE-D3 and 17% for HSE06-D3. In 70 random cases, two searches that were at least as thorough as this one differed by over 0.05 eV in five (by up to 1.2 eV, or about 50%), and in a sixth only one of them found a minimum with the molecule whole. So a lower structure is missed in a few per cent or more. In 25 cases, 1.3 to 2 times the area moved the energy by 0.02 eV on average (1%), and 0.19 at most. In 27 cases on nine crystalline faces, a slab half as thick again moved it by 0.01 eV on average (1%) and 0.08 at most, but on rutile TiO₂(110) the thickness moved it by up to 0.3 eV (12%)."}, "notes": ["The energies count from a single molecule, but its vapour can be largely dimers or larger clusters, from which it would bind less strongly."], "adsorption_energy_eV": {"RPA": -0.45, "r²SCAN+rVV10": -0.56, "rev-vdW-DF2": -0.52, "RPBE-D3": -0.51}, "agreement": "All the methods agree on the sign.", "structure": {"about": "In Å, from the slab's nearest atom, with z along the outward normal.", "cell_ang": [[12.274, 0.0, 0.0], [-6.137, 10.629, 0.0], [0.0, 0.0, 28.0]], "adsorbate": ["Al -1.35 -2.06 3.13", "C -1.24 -0.13 3.31", "H -0.35 0.30 2.84", "H -1.19 0.11 4.37", "H -2.12 0.39 2.91", "C -2.97 -3.11 3.31", "H -3.85 -2.62 2.91", "H -3.15 -3.28 4.37", "H -2.89 -4.10 2.85", "Cl 0.49 -3.11 3.30"], "nearest_atoms_of_the_slab": ["C 0.00 0.00 0.00", "C -2.46 -4.25 0.00", "C -3.68 -2.13 0.00", "C -2.46 0.00 0.00", "C -1.23 0.71 0.00", "C -3.68 -3.55 0.00", "C -1.23 -2.13 0.02", "C 1.23 0.71 0.01", "C -2.46 -5.67 0.01", "C -4.91 -1.42 0.01", "C -3.68 0.71 0.01", "C -1.23 -3.55 0.01", "C 0.00 -1.42 0.01", "C -2.46 -1.42 0.01", "C 1.23 -3.54 0.00", "C -1.23 2.12 0.01", "C -4.91 -4.25 0.01", "C 1.23 -2.13 0.00", "C 0.00 -4.25 0.00", "C -3.68 2.12 0.01", "C -6.14 -2.13 0.01", "C 1.23 2.12 0.01", "C -3.68 -6.38 0.01", "C -2.46 2.83 0.01", "C -6.14 -3.54 0.01", "C 0.00 2.83 0.01", "C -4.91 -5.67 0.01"]}, "run_times": ["the RPA on PBEsol's orbitals, in the DFT code, 2 runs (150 to 160 atoms): 290 to 296 s each on one H200.", "the RPA on PBEsol's orbitals, for the free adsorbate, in the DFT code (10 atoms): 28 s on one H100."]}